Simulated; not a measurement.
{"material": "amorphous Sc₀.₇Er₀.₃O₁.₅ on GaN", "family": "amorphous insulators on GaN and silicon carbide", "design": {"channel": "GaN", "host": "Sc", "guest": "Er", "share": 0.3, "nitrogen": 0}, "what": "one cell of amorphous Sc₀.₇Er₀.₃O₁.₅", "formula": "Er12Sc28O60", "method": "Quenched from the melt with the learned potential PET-MAD, which also gave the vibrations, and relaxed with its cell in r²SCAN (our DFT code). The gap with vibrations is from one snapshot, so its difference from the gap at rest is noisy. A gap is at Γ. It passes over one filled level for every 20 anions, and up to as many empty ones that are spread over fewer than ten atoms. Our DFT code is version 0.2.0, and VASP is version 6.6.1, in our patched build r10. PET-MAD gives forces in two ways, as the gradient of its energy and by a quicker direct prediction, which needn't agree with it. This cell was quenched with the gradient, and the glasses in the method's own check against measurements with the direct forces. The optical permittivity is from r²SCAN in VASP.", "check_against_measurements": {"summary": "Barriers for holes were compared with 18 photoemission values from three groups, mostly of simple oxides on GaN. A change of insulator within one group's values was 0.63 eV off, against 1.03 eV for predicting no change, but among the metal oxides alone it was hardly better than predicting no change. Barriers for electrons failed the same check (1.6 eV off, no better than no change), and oxynitrides, the interface's own dipole and the other properties are unchecked.", "properties": {"barrier for holes": {"bar": "missed, with an error in a change of 0.63 eV, where 0.5 was allowed and predicting no change gives 1.03", "least_change_taken_as_resolved": "0.65 eV"}}, "failed": {"barrier for electrons": "an error in a change of 1.63 eV, against a bar of 0.50 and 1.60 for predicting no change"}}, "known_limit": "Against 12 measured cases on GaN and SiC, ten of this method's conduction edges were within about 0.8 eV, as often high as low. MgO's was about 3 eV too low, and that of an oxide of Al and Ti 1.5 eV too high. So a change in the barrier for electrons between insulators was no better than predicting none. Where our DFT code holds a lanthanide's 4f shell in the core, it uses pslibrary's PAW files with an added f projector. That projector was set by agreement with VASP, so a repeat in VASP isn't wholly independent.", "caveats": ["The learned potential treated Er as Y. DFT has Er with its 4f shell in the core, so the edges leave out any 4f levels.", "By our own rule, a cell is partly crystallised if its cations' strongest Bragg peak is over half a perfect crystal's. Glassy ones have 0.15 to 0.4 of it, and some lie between.", "The hybrid's gaps of these glasses can miss those of real films by about 2 eV either way. Silica's is 9.9 eV against a measured 8.9 (Afanas'ev and Stesmans, 2000), and MgO's barriers on GaN are 2.3 eV for holes and 0.1 for electrons, against a measured 1.2 and 2.8 (Supardan and colleagues, 2019)."], "quench_ps": 13.8, "partly_crystallised": false, "density_g_cm3": 5.532, "optical_permittivity_zz": 4.034, "gap_ev": {"r2scan": 4.316, "hse06": 5.427, "dielectric_dependent_pbe0": 6.157, "dielectric_dependent_pbe0_with_vibrations": 6.089}, "cations": {"Er": {"anions_around": 6.667, "median_bond_angstrom": 2.263}, "Sc": {"anions_around": 5.893, "median_bond_angstrom": 2.121}}, "largest_force_left_ev_angstrom": 0.057, "structure_from_learned_potential": {"lattice_angstrom": [[10.919, 0.0, 0.0], [0.0, 10.919, 0.0], [0.0, 0.0, 10.919]], "sites_fractional": [["O", 0.7899, 0.4, 0.0733], ["Er", 0.2016, 0.2547, 0.2311], ["Sc", 0.8315, 0.7519, 0.6969], ["Er", 0.971, 0.1547, 0.0237], ["O", 0.3222, 0.3145, 0.0678], ["O", 0.1139, 0.5962, 0.2641], ["O", 0.3123, 0.537, 0.8273], ["Er", 0.9698, 0.4647, 0.1739], ["Er", 0.4667, 0.1663, 0.0451], ["Sc", 0.4155, 0.7546, 0.38], ["O", 0.3237, 0.0868, 0.21], ["O", 0.6499, 0.0831, 0.646], ["Sc", 0.7303, 0.6674, 0.3202], ["Sc", 0.9806, 0.9815, 0.6109], ["O", 0.5311, 0.7338, 0.9855], ["O", 0.159, 0.8495, 0.2412], ["O", 0.8328, 0.5069, 0.3185], ["O", 0.7075, 0.9072, 0.292], ["Sc", 0.5162, 0.7381, 0.6363], ["O", 0.3012, 0.582, 0.0671], ["Sc", 0.9705, 0.2122, 0.4261], ["Er", 0.2269, 0.0972, 0.8336], ["O", 0.6096, 0.3302, 0.7224], ["O", 0.8368, 0.1781, 0.8653], ["O", 0.7943, 0.6563, 0.8596], ["Sc", 0.4577, 0.4311, 0.7873], ["O", 0.8052, 0.2352, 0.3217], ["Sc", 0.7116, 0.2133, 0.5043], ["O", 0.5989, 0.7197, 0.4429], ["Sc", 0.8768, 0.8524, 0.1799], ["O", 0.3519, 0.7601, 0.7302], ["O", 0.8162, 0.5968, 0.5842], ["Sc", 0.9267, 0.4957, 0.4757], ["O", 0.363, 0.0239, 0.9578], ["O", 0.0859, 0.2362, 0.8669], ["O", 0.0568, 0.1188, 0.2902], ["O", 0.8696, 0.8525, 0.5507], ["Sc", 0.2723, 0.9431, 0.091], ["O", 0.3486, 0.3555, 0.326], ["O", 0.0252, 0.6973, 0.7574], ["O", 0.5271, 0.5449, 0.6429], ["Sc", 0.4635, 0.4471, 0.4826], ["Sc", 0.2816, 0.8971, 0.611], ["O", 0.0656, 0.3734, 0.3647], ["Sc", 0.2114, 0.5074, 0.3969], ["O", 0.4522, 0.8784, 0.5252], ["Er", 0.046, 0.8544, 0.8885], ["O", 0.0756, 0.1962, 0.6022], ["O", 0.0726, 0.4493, 0.7531], ["Er", 0.1913, 0.4025, 0.9364], ["O", 0.5834, 0.1631, 0.8813], ["O", 0.6048, 0.1004, 0.3993], ["Sc", 0.1837, 0.0063, 0.3425], ["O", 0.6107, 0.539, 0.211], ["O", 0.889, 0.927, 0.7827], ["O", 0.5541, 0.441, 0.9447], ["O", 0.3403, 0.0732, 0.6644], ["O", 0.1167, 0.0198, 0.0005], ["O", 0.229, 0.7969, 0.9789], ["Sc", 0.4428, 0.1825, 0.3615], ["O", 0.4538, 0.2603, 0.5364], ["O", 0.9855, 0.7734, 0.0594], ["O", 0.8515, 0.0289, 0.1223], ["O", 0.1158, 0.9228, 0.4887], ["O", 0.9071, 0.7455, 0.3267], ["Sc", 0.7086, 0.0828, 0.2317], ["Sc", 0.5765, 0.8476, 0.1344], ["Sc", 0.1459, 0.688, 0.1101], ["Sc", 0.0776, 0.7531, 0.3958], ["O", 0.0744, 0.5923, 0.5034], ["Er", 0.1944, 0.6055, 0.67], ["Sc", 0.9477, 0.5554, 0.8497], ["O", 0.6573, 0.8307, 0.6975], ["Er", 0.4267, 0.4675, 0.1673], ["O", 0.066, 0.3126, 0.1007], ["Er", 0.6788, 0.5935, 0.0089], ["O", 0.391, 0.5717, 0.3546], ["O", 0.8583, 0.0914, 0.514], ["Er", 0.7144, 0.0145, 0.8245], ["Sc", 0.7008, 0.38, 0.2551], ["O", 0.7343, 0.7352, 0.1414], ["Sc", 0.971, 0.294, 0.7322], ["O", 0.5993, 0.0198, 0.0933], ["O", 0.3454, 0.2807, 0.783], ["O", 0.0513, 0.5423, 0.0038], ["O", 0.4165, 0.8369, 0.2164], ["O", 0.2595, 0.7299, 0.4902], ["O", 0.8269, 0.4165, 0.7944], ["Sc", 0.2629, 0.2451, 0.5826], ["O", 0.8632, 0.3402, 0.5611], ["O", 0.6423, 0.3936, 0.4569], ["O", 0.1383, 0.9476, 0.7309], ["Sc", 0.3651, 0.6918, 0.9226], ["Sc", 0.7115, 0.4587, 0.6364], ["Er", 0.6799, 0.9263, 0.4965], ["O", 0.5597, 0.2599, 0.2091], ["Sc", 0.4978, 0.1711, 0.7044], ["O", 0.2687, 0.1471, 0.4283], ["O", 0.2827, 0.4424, 0.5609], ["Sc", 0.7081, 0.3135, 0.8937]]}, "structure_after_r2scan": {"lattice_angstrom": [[10.81, -0.124, -0.203], [-0.124, 11.077, -0.148], [-0.203, -0.148, 10.601]], "sites_fractional": [["O", 0.7852, 0.4078, 0.0717], ["Er", 0.1994, 0.2513, 0.2299], ["Sc", 0.8307, 0.7554, 0.6948], ["Er", 0.9768, 0.1456, 0.0226], ["O", 0.3163, 0.3103, 0.0672], ["O", 0.1144, 0.5941, 0.2637], ["O", 0.3097, 0.5321, 0.8303], ["Er", 0.9697, 0.4585, 0.1748], ["Er", 0.4641, 0.1712, 0.0436], ["Sc", 0.4163, 0.7537, 0.3784], ["O", 0.3242, 0.0892, 0.2086], ["O", 0.6533, 0.0865, 0.6508], ["Sc", 0.7397, 0.6679, 0.3302], ["Sc", 0.9804, 0.9846, 0.6078], ["O", 0.537, 0.7327, 0.9827], ["O", 0.1628, 0.8461, 0.238], ["O", 0.8389, 0.5092, 0.3197], ["O", 0.7186, 0.9148, 0.2907], ["Sc", 0.5188, 0.7422, 0.6427], ["O", 0.3014, 0.5793, 0.0718], ["Sc", 0.9663, 0.21, 0.4213], ["Er", 0.226, 0.0994, 0.8317], ["O", 0.6096, 0.3322, 0.7229], ["O", 0.8418, 0.1833, 0.8635], ["O", 0.7757, 0.6365, 0.8392], ["Sc", 0.4526, 0.43, 0.7847], ["O", 0.807, 0.2399, 0.3109], ["Sc", 0.7083, 0.2171, 0.5154], ["O", 0.6029, 0.7315, 0.4436], ["Sc", 0.8797, 0.8509, 0.1723], ["O", 0.3518, 0.7551, 0.7339], ["O", 0.8161, 0.5985, 0.5747], ["Sc", 0.9292, 0.4868, 0.4826], ["O", 0.3643, 0.024, 0.9511], ["O", 0.0896, 0.2334, 0.8692], ["O", 0.0453, 0.1136, 0.2742], ["O", 0.8615, 0.8556, 0.5478], ["Sc", 0.2853, 0.94, 0.09], ["O", 0.3442, 0.3596, 0.3269], ["O", 0.0222, 0.6985, 0.7579], ["O", 0.5317, 0.5506, 0.6489], ["Sc", 0.4655, 0.4454, 0.4837], ["Sc", 0.282, 0.8939, 0.6135], ["O", 0.0672, 0.3697, 0.3648], ["Sc", 0.214, 0.5061, 0.398], ["O", 0.4527, 0.8796, 0.5297], ["Er", 0.0513, 0.8578, 0.8885], ["O", 0.074, 0.1877, 0.6034], ["O", 0.0706, 0.4508, 0.7533], ["Er", 0.1878, 0.4028, 0.939], ["O", 0.5898, 0.165, 0.8892], ["O", 0.604, 0.103, 0.3953], ["Sc", 0.1747, 0.0074, 0.3371], ["O", 0.612, 0.5418, 0.2139], ["O", 0.8943, 0.9332, 0.7852], ["O", 0.5472, 0.4413, 0.9503], ["O", 0.3372, 0.0735, 0.6604], ["O", 0.1221, 0.0193, 0.0022], ["O", 0.2292, 0.7923, 0.9774], ["Sc", 0.4418, 0.1833, 0.3567], ["O", 0.4543, 0.2596, 0.5371], ["O", 0.9798, 0.7644, 0.0467], ["O", 0.8366, 0.0164, 0.0866], ["O", 0.1167, 0.9211, 0.4855], ["O", 0.9133, 0.7502, 0.3226], ["Sc", 0.7151, 0.0822, 0.2308], ["Sc", 0.5825, 0.8506, 0.1368], ["Sc", 0.1446, 0.6842, 0.1073], ["Sc", 0.0844, 0.7478, 0.394], ["O", 0.0767, 0.5892, 0.5052], ["Er", 0.1945, 0.605, 0.6751], ["Sc", 0.9462, 0.5585, 0.8493], ["O", 0.6605, 0.8418, 0.7061], ["Er", 0.4274, 0.4637, 0.1687], ["O", 0.0606, 0.3104, 0.1003], ["Er", 0.6757, 0.5935, 0.0107], ["O", 0.3963, 0.5712, 0.3581], ["O", 0.8511, 0.0896, 0.5057], ["Er", 0.7232, 0.019, 0.8344], ["Sc", 0.699, 0.3848, 0.2585], ["O", 0.7347, 0.7342, 0.1448], ["Sc", 0.9675, 0.2908, 0.7356], ["O", 0.5822, 0.0256, 0.1069], ["O", 0.3449, 0.2764, 0.7839], ["O", 0.05, 0.5359, 0.0075], ["O", 0.4195, 0.8348, 0.2109], ["O", 0.2617, 0.7258, 0.4904], ["O", 0.8316, 0.4127, 0.7972], ["Sc", 0.2611, 0.2463, 0.5839], ["O", 0.867, 0.3327, 0.5621], ["O", 0.6452, 0.3962, 0.4604], ["O", 0.1405, 0.9454, 0.7313], ["Sc", 0.3663, 0.6874, 0.9272], ["Sc", 0.7106, 0.4734, 0.6522], ["Er", 0.6771, 0.9341, 0.4978], ["O", 0.5484, 0.2739, 0.2111], ["Sc", 0.499, 0.1692, 0.7074], ["O", 0.2588, 0.1547, 0.4208], ["O", 0.2872, 0.444, 0.5694], ["Sc", 0.7114, 0.3162, 0.9]]}, "run_times": ["r²SCAN and HSE06 on the channel's crystal in our DFT code (4 atoms): 11 s on 16 vCPUs (Intel Xeon).", "melt and quench of the insulator on the channel with PET-MAD, 10 runs (287 atoms): 1,365 to 4,571 s each on 16 vCPUs (AMD EPYC).", "r²SCAN relaxation of the stack in our DFT code, 10 runs (377 atoms): 403 to 1,712 s each on 16 vCPUs (AMD EPYC, Intel Xeon).", "melt, quench and vibrations of the glass with PET-MAD, on its energy's gradient, 6 runs (100 atoms): 4,101 to 4,257 s each on 4 vCPUs (AMD EPYC).", "r²SCAN relaxation of the glass in our DFT code, 6 runs (100 atoms): 101 to 444 s each on 16 vCPUs (AMD EPYC, Intel Xeon).", "levels of the glass in our DFT code, once with HSE06 and twice with dielectric-dependent PBE0, 6 runs (100 atoms): 224 to 337 s each on 16 vCPUs (AMD EPYC)."]}